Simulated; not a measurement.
{"formula": "La5Re2O12", "space_group": "C2/m", "property": "orbital make-up of the electronic states", "method": {"name": "r²SCAN, with Löwdin's projections of the states", "program": "our DFT code", "known_error": "In our tests on 61 crystals, our DFT code and VASP agreed within 0.05 eV on a centre and 1 point on a share nine times in ten, but another choice of orbitals often changes a share by 10 to 60% of itself, and typically moves a centre by 0.1 eV, or by 0.3 for an early metal's d and 0.7 for a metal's p."}, "notes": ["Our DFT code projects the states on free atoms' orbitals, made orthogonal by Löwdin's method, and our own script averages over energy, so counts and shares are approximate.", "A shell's centre is the mean energy of the middle 80% of its filled states, over all its element's atoms, and its marks are the means around their 10% and 90% points. Its count includes its share of the bonds, so a formally empty shell has one too.", "What a shell has below the lowest energy that is counted, as in the 2s bands of N, O and F, is left out, so its count can be short.", "Energies are from the valence-band top, and states are counted down to −12 eV. A shell may have gaps between its marks, so its centre is a mean and needn't be a level. Weight in a distant band can pull a mark far out, and the centre too.", "The shares of the highest filled and the lowest empty state are means over any states that are degenerate with them. Those within 0.3 eV can differ, since a flatter band nearby can outweigh that state.", "The rest of the states lies in shells that aren't named, such as most elements' outer s, or in no orbital, as between the atoms. Most metals' empty p shells aren't projected on, so their neighbours' counts and shares take in part of that weight.", "The d shell of La is wide enough to take in part of the neighbours' states, so its weight in the filled states can be too high.", "The f shell of La is empty in the free atom, so its count is mixed in from other states, and its weight in the filled states depends much on the projection.", "These states are calculated without spin–orbit coupling, which would split Re 5d.", "The remaining notes are on the crystal's structure and ground state.", "The magnetic orders were compared without spin–orbit coupling, which is strong on Re, and can change which is lowest.", "r²SCAN can choose the wrong magnetic order, or give one to a crystal that really has none."], "caution": "The crystal's structure or ground state is in some doubt; see the notes after the results.", "structure": {"cell": {"a": 13.101, "b": 5.787, "c": 7.988, "beta": 107.86}, "sites": [["La", "2a", 0, 0, 0], ["La", "4i", 0.3098, 0, 0.146], ["La", "4i", 0.3142, 0, 0.6686], ["Re", "4h", 0, 0.2143, 0.5], ["O", "4i", 0.0013, 0, 0.695], ["O", "4i", 0.4991, 0, 0.3392], ["O", "8j", 0.1564, 0.2508, 0.0787], ["O", "8j", 0.1562, 0.2455, 0.5762]], "relaxed_in": "r²SCAN", "starting_structure": "a calculated one from the Alexandria database"}, "values": {"filled_shells": {"La 5d": {"electrons_per_atom": 1.1, "centre_eV": -4.05, "lower_mark_eV": -6.2, "upper_mark_eV": -2.7}, "La 4f": {"electrons_per_atom": 0.2, "centre_eV": -3.11, "lower_mark_eV": -5.0, "upper_mark_eV": -1.9}, "Re 5d": {"electrons_per_atom": 4.5, "centre_eV": -4.67, "lower_mark_eV": -7.4, "upper_mark_eV": -0.2}, "O 2p": {"electrons_per_atom": 4.8, "centre_eV": -4.01, "lower_mark_eV": -6.5, "upper_mark_eV": -2.5}}, "shares_within_0.3_eV_of_the_valence_band_top_percent": {"Re 5d": 54, "O 2p": 36, "La 5d": 5, "La 4f": 2, "the rest": 3}, "shares_within_0.3_eV_of_the_conduction_band_bottom_percent": {"Re 5d": 61, "O 2p": 33, "La 5d": 2, "La 4f": 2, "the rest": 3}, "shares_of_the_highest_filled_state_percent": {"Re 5d": 58, "O 2p": 34, "La 5d": 3, "La 4f": 3, "the rest": 2}, "shares_of_the_lowest_empty_state_percent": {"Re 5d": 62, "O 2p": 30, "La 5d": 3, "La 4f": 2, "the rest": 2}}, "ground_state": {"method": "r²SCAN", "program": "our DFT code", "energy_above_hull_meV_per_atom": 41, "magnetic_order": "antiferromagnetic"}, "notes_on_the_results": {"notes": ["The remaining notes are on the crystal's structure and ground state.", "Without a U, the gap in r²SCAN of a compound with moments on an open d shell can be several times too narrow."]}, "run_times": {"this_property": ["Our DFT code, r²SCAN single point with density of states (38 atoms, 80 k-points, 336-point k-mesh for the density of states, spin-polarised): 6.8 min on 16 vCPUs (Intel Xeon)."]}}